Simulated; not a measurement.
{"formula": "LaMnF5", "space_group": "C2/c", "property": "dielectric response", "method": {"name": "r²SCAN+U (U = 1.7 eV on Mn) finite displacements for the vibrations and the Born charges, by forces and Berry phases, and HSE06 perturbation theory for the electronic permittivity, at 0 K, in its magnetic order", "program": "dft", "known_error": "In our tests of this method on magnetic insulators in which HSE06 gave a value, most of them with a U, the electronic permittivity was typically 5% from the measured one (12 crystals, whose mean errors reached 10%), and the static one typically 7% (15, many measured at room temperature, whose mean errors reached 21%)."}, "notes": ["Perturbation theory here doesn't take r²SCAN with spin, so the electronic permittivity is HSE06's, on the same structure.", "The indices and the reflectance, at normal incidence, hold well below the gap and above the vibrations, and the polarisability is by Clausius and Mossotti's relation. A single permittivity is a mean over directions, and the single index and the reflectance follow from the mean electronic permittivity. The principal indices are listed lowest first, and the birefringence is their spread.", "Tensors have x along a and y in the plane of a and b, and a Born tensor is that of the atom at its site's listed position, with a row for each direction of the field. An element's sites are numbered in the structure's order.", "The listed frequencies are harmonic, at Γ and transverse, with each degenerate set given once. Stability away from Γ wasn't calculated.", "The remaining notes are on the crystal's structure and ground state.", "In our tests on five chlorides and bromides, the gap in r²SCAN with a U was up to 1.5 eV too narrow. We have tested no fluoride, whose gap may be several eV too narrow.", "r²SCAN+U can choose the wrong magnetic order, or give one to a crystal that really has none."], "values": {"static_permittivity": 9.13, "electronic_permittivity": 2.13, "ionic_permittivity": 7.0, "refractive_index": 1.46, "principal_refractive_indices": [1.451, 1.457, 1.471], "birefringence": 0.019, "reflectance_below_the_gap": 0.035, "electronic_polarisability_Å3_per_formula_unit": 7.92, "static_permittivity_tensor": [[6.9, 0, -1.73], [0, 10.1, 0], [-1.73, 0, 10.3]], "electronic_permittivity_tensor": [[2.16, 0, 0.02], [0, 2.11, 0], [0.02, 0, 2.13]], "born_charges_e": [{"site": "La", "mean": 3.82, "tensor": [[4.0, 0, 0.03], [0, 3.52, 0], [0.04, 0, 3.93]]}, {"site": "Mn", "mean": 2.42, "tensor": [[2.49, -0.18, 0.16], [-0.22, 2.52, 0.29], [0.15, 0.2, 2.26]]}, {"site": "F1", "mean": -1.23, "tensor": [[-0.81, 0, 0.32], [0, -1.51, 0], [0.32, 0, -1.36]]}, {"site": "F2", "mean": -1.27, "tensor": [[-0.8, -0.11, 0.39], [-0.08, -1.56, 0.19], [0.38, 0.23, -1.45]]}, {"site": "F3", "mean": -1.24, "tensor": [[-2.04, -0.15, -0.64], [-0.13, -0.7, -0.02], [-0.64, -0.04, -0.97]]}], "infrared_active_frequencies_cm-1": [72, 79, 89, 100, 124, 143, 163, 169, 190, 190, 221, 228, 246, 252, 272, 278, 299, 362, 388, 417, 488], "permittivity_that_each_adds": [1.57, 1.05, 0.1, 0.67, 0.21, 0.1, 0.02, 0.65, 0.06, 0.03, 0.0, 0.65, 0.03, 0.0, 0.09, 0.76, 0.38, 0.02, 0.05, 0.56, 0.01], "other_optical_frequencies_cm-1": [37, 48, 57, 107, 118, 129, 160, 165, 194, 204, 237, 244, 291, 307, 336, 349, 486, 492], "highest_polar_longitudinal_frequency_cm-1": 569}, "structure": {"cell": {"a": 9.526, "b": 6.965, "c": 8.054, "beta": 114.9}, "sites": [["La", "4e", 0, 0.4469, 0.25], ["Mn", "4a", 0, 0, 0], ["F", "4e", 0, 0.1003, 0.25], ["F", "8f", 0.0074, 0.3095, 0.9677], ["F", "8f", 0.2375, 0.0198, 0.6216]], "relaxed_in": "r²SCAN+U (U = 1.7 eV on Mn)", "starting_structure": "a guess, made by putting other elements into a known structure and scaling its cell"}, "ground_state": {"method": "r²SCAN+U", "program": "dft", "energy_above_hull_meV_per_atom": 102, "magnetic_order": "antiferromagnetic"}, "notes_on_the_results": {"notes": ["Of the 7.00 that the ions add to the mean permittivity, 1.57 comes from the vibration at 72 cm⁻¹ (kinetic energy 65% F and 27% La), 1.05 from that at 79 cm⁻¹ (90% F) and 0.76 from that at 278 cm⁻¹ (57% F and 42% Mn). The polar vibrations' mean frequency, weighted by what each adds and taken over inverse squares, is 105 cm⁻¹.", "The lowest optical vibration's kinetic energy is 100% F, and the highest one's 100% F.", "The structure's symmetry forbids piezoelectricity.", "For comparison, the crystal was relaxed again and calculated wholly in PBEsol, with a U of 3.9 eV on Mn. Its volume there is 0.8% smaller. Its gap on the k-mesh is then 4.44 eV. That gives a mean electronic permittivity of 2.33 and a static one of 9.40, with the lowest vibration at 46 cm⁻¹. That relaxation, and any run in PBEsol with phonons or Berry phases, count in this record's times, but not in its values."]}, "run_times": {"this_property": ["r²SCAN+U finite-difference Γ-point phonons with their ground state (14 atoms, 45 k-points, spin-polarised): 6.5 min on 16 vCPUs (Intel Xeon).", "r²SCAN+U single point with Berry-phase polarisation, 22 runs (14 atoms, 48 k-points, spin-polarised): 9 to 27 s each on 16 vCPUs, summing to 5.6 min.", "HSE06 single point (14 atoms, 15 k-points, spin-polarised): 32 s on 16 vCPUs (Intel Xeon).", "HSE06 DFPT permittivity and Born charges with their ground state (14 atoms, 15 k-points, further k-points of its own for the field's response, spin-polarised): 6.3 min on 16 vCPUs (Intel Xeon).", "PBEsol+U single point (14 atoms, 45 k-points, spin-polarised): 16 s on 4 vCPUs (Intel Xeon).", "PBEsol+U single point (14 atoms, 180 k-points, spin-polarised): 23 s on 16 vCPUs (Intel Xeon).", "PBEsol+U relaxation (14 atoms, 45 k-points, spin-polarised, 5 steps): 8 s on 16 vCPUs (AMD EPYC).", "PBEsol+U single point with band energies, 2 runs (14 atoms, 180 k-points, spin-polarised): 22 s (bands at 81 k-points) and 48 s (bands at 179 k-points) on 16 vCPUs (Intel Xeon).", "PBEsol+U DFPT Γ-point phonons, permittivity and Born charges with their ground state (14 atoms, 45 k-points, further k-points of its own for the field's response, spin-polarised): 85 s on 16 vCPUs (Intel Xeon).", "Together these used 5.9 vCPU-hours."]}}